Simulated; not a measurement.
{"formula": "FeMoO4Cl", "space_group": "P4/nmm", "property": "effective masses", "method": {"name": "r²SCAN+U without spin–orbit coupling or phonons, as the bare bands' conductivity masses, averaged over each edge's carriers at 300 K", "program": "The DFT code and BoltzTraP2 26.3.1"}, "notes": ["A carrier's mass is the harmonic mean over directions.", "The distance to the next band is the least at one k-point, among the states within 0.1 eV of the edge.", "The masses are averaged over magnetic domains.", "The moments are held in their order, which a real crystal may have lost at 300 K. Another order, even of nearly the same energy, can halve or double a heavy mass.", "These masses can depend strongly on the U, and with the same U two codes differed by a quarter in one of our tests. Real carriers in such a crystal may hop as small polarons, which are left out.", "The remaining notes are on the crystal's structure and ground state.", "In our tests on oxides, the gap in r²SCAN with a U missed measured ones by 0.5 eV on average, and was about as often too wide as too narrow.", "r²SCAN+U can choose the wrong magnetic order, or give one to a crystal that really has none."], "caution": "Some of these results are doubtful; see the notes after them.", "structure": {"origin_choice": 2, "cell": {"a": 6.712, "c": 5.276}, "sites": [["Fe", "2c", 0.25, 0.25, 0.2674], ["Mo", "2a", 0.75, 0.25, 0], ["O", "8i", 0.25, 0.5367, 0.1951], ["Cl", "2c", 0.25, 0.25, 0.6925]], "relaxed_in": "r²SCAN+U (U = 2.5 eV on Fe and 2.7 eV on Mo)", "starting_structure": "a measured one from the Crystallography Open Database"}, "values": {"electron_mass_mₑ": 4.5, "electron_masses_by_direction_mₑ": {"in the ab plane": 3.1, "along c": 38}, "electron_density_of_states_mass_mₑ": 8.3, "effective_density_of_conduction_states_at_300_K_per_cm3": 6e+20, "distance_to_the_next_conduction_band_of_its_spin_eV": 0.0, "hole_mass_mₑ": 5.9, "hole_masses_by_direction_mₑ": {"in the ab plane": 5.4, "along c": 7.3}, "hole_density_of_states_mass_mₑ": 8.6, "effective_density_of_valence_states_at_300_K_per_cm3": 6.3e+20, "distance_to_the_next_valence_band_of_its_spin_eV": 0.0}, "ground_state": {"method": "r²SCAN+U", "program": "dft", "energy_above_hull_meV_per_atom": 0, "magnetic_order": "antiferromagnetic"}, "notes_on_the_results": {"notes": ["The magnetic cell is twice as large as the crystal's primitive cell. That folds the bands, so the next band can be the same one, brought from another wavevector."], "on_the_method": {"known_error": "We have no test on magnets or on bands as narrow as its electrons' and holes', whose masses depend strongly on the functional and the U, and whose real carriers often hop as small polarons."}}, "run_times": {"this_property": ["r²SCAN+U single point with band energies, 6 runs (28 atoms, 96 k-points, spin-polarised): from 20 s (bands at 1 k-point) to 1.8 min (bands at 320 k-points) on 16 vCPUs (AMD EPYC), summing to 6.5 min.", "BoltzTraP2, band interpolation and Boltzmann transport (28 atoms, 40 bands, 290 irreducible k-points): 9 s on 4 vCPUs (Intel Xeon).", "Together these used 1.8 vCPU-hours."]}}